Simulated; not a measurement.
{"formula": "SO2ClF", "space_group": "Pca2_1", "property": "Bader charges", "method": {"name": "r²SCAN+rVV10, with Bader's analysis of the density", "program": "our DFT code", "known_error": "In our tests on over 100 crystals, our DFT code's and VASP's mean charges of an element differed by 0.01 e in the median, and by about 0.3 e at most, in perchlorates, where our DFT code's match a calculation with all the electrons."}, "notes": ["A Bader charge is not an oxidation state: in a salt it's usually smaller, and in an alloy it also counts how the atoms share the space.", "Our own script averages the atoms' charges, and gives any maximum of the density on a bond between two like atoms of a non-metal or metalloid to those atoms.", "The remaining notes are on the crystal's structure and ground state.", "In a crystal of molecules, the gap in r²SCAN+rVV10 was typically 35 to 45% narrower than by G₀W₀ in our tests."], "structure": {"cell": {"a": 10.75, "b": 7.426, "c": 8.781}, "sites": [["S", "4a", 0.0533, 0.0042, 0], ["S", "4a", 0.198, 0.4829, 0.0828], ["Cl", "4a", 0.0747, 0.5114, 0.2494], ["Cl", "4a", 0.1834, 0.9885, 0.84], ["O", "4a", 0.007, 0.8264, 0.4929], ["O", "4a", 0.1003, 0.9321, 0.1381], ["O", "4a", 0.144, 0.5407, 0.9437], ["O", "4a", 0.24, 0.3155, 0.5981], ["F", "4a", 0.0391, 0.1373, 0.4348], ["F", "4a", 0.2079, 0.6315, 0.6304]], "relaxed_in": "r²SCAN+rVV10", "starting_structure": "a calculated one from the Materials Project"}, "values": {"mean_charges_e": {"S": 3.48, "Cl": -0.14, "O": -1.32, "F": -0.71}, "mean_basin_volumes_Å3": {"S": 5.1, "Cl": 29.4, "O": 18.4, "F": 15.3}}, "ground_state": {"method": "r²SCAN+rVV10", "program": "our DFT code", "energy_above_hull_meV_per_atom": 0, "magnetic_order": "none"}, "run_times": {"this_property": ["Our DFT code, r²SCAN+rVV10 single point with Bader charges (40 atoms, 72 k-points): 75 s on 16 vCPUs (Intel Xeon)."]}}